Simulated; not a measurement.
{"series": "Ions by the loss of Cl from POClₙ, in the gas", "what_changes": "the number of Cl ligands, n", "about": "These values are gathered from the members' own records, and the series may have further members that aren't given here. A pair of members is compared in the methods that have both. The methods disagree on it if two put it in opposite orders, each by more than any stated margin, and it's otherwise too close to tell if one is within that margin. Signs are counted likewise. A percentage is null where the mean size is within the margin. Agreement between methods doesn't show that they're right.", "quantities": [{"quantity": "the threshold at 0 K of dissociative attachment, with the electron on what is lost, in eV", "methods_and_checks": ["A threshold is the least energy that an electron has to bring for the parts at rest, with no barrier or resonance calculated, and a negative one means that the step gives out energy. Single points in PySCF, in a triple-zeta basis with diffuse functions (quadruple zeta for CCSD(T)), on ωB97X-D3(BJ) structures, with a shared spin–orbit shift and, unless the value is vertical, zero-point energy. A member may never have been made. Each ion has the lowest form that any start reached. Other isomers weren't searched for, and may lie lower. Thresholds of attachment aren't checked against measurements."], "members": [{"member": "e⁻ + POCl → PO + Cl⁻", "ωB97M-V": 0.24, "PBE0-D3(BJ)": 0.28, "r²SCAN-D4": 0.27, "B2GP-PLYP-D3(BJ)": 0.15, "CCSD(T)": 0.17}, {"member": "e⁻ + POCl2 → POCl + Cl⁻", "ωB97M-V": -2.02, "PBE0-D3(BJ)": -1.65, "r²SCAN-D4": -1.6, "B2GP-PLYP-D3(BJ)": -1.92, "CCSD(T)": -1.99}, {"member": "e⁻ + POCl3 → POCl2 + Cl⁻", "ωB97M-V": 0.12, "PBE0-D3(BJ)": 0.1, "r²SCAN-D4": -0.01, "B2GP-PLYP-D3(BJ)": 0.09, "CCSD(T)": 0.15}], "agreement": {"margin": 0.05, "all methods": {"on_each_member's_sign": {"agree": 2, "disagree": 0, "too_close_to_tell": 1}, "on_each_pair's_order": {"agree": 2, "disagree": 0, "too_close_to_tell": 1}}, "PBE0-D3(BJ) against ωB97M-V": {"on_each_member's_sign": {"agree": 3, "disagree": 0}, "on_each_pair's_order": {"agree": 3, "disagree": 0}, "mean_difference": 0.13, "mean_absolute_difference_as_percent_of_the_mean_size": 18.1, "mean_absolute_difference_in_changes_between_members_as_percent_of_their_mean_size": 17.3}, "r²SCAN-D4 against ωB97M-V": {"on_each_member's_sign": {"agree": 2, "disagree": 0, "too_close_to_tell": 1}, "on_each_pair's_order": {"agree": 3, "disagree": 0}, "mean_difference": 0.107, "mean_absolute_difference_as_percent_of_the_mean_size": 24.4, "mean_absolute_difference_in_changes_between_members_as_percent_of_their_mean_size": 24.3}, "B2GP-PLYP-D3(BJ) against ωB97M-V": {"on_each_member's_sign": {"agree": 3, "disagree": 0}, "on_each_pair's_order": {"agree": 3, "disagree": 0}, "mean_difference": -0.00667, "mean_absolute_difference_as_percent_of_the_mean_size": 9.2, "mean_absolute_difference_in_changes_between_members_as_percent_of_their_mean_size": 8.4}, "CCSD(T) against ωB97M-V": {"on_each_member's_sign": {"agree": 3, "disagree": 0}, "on_each_pair's_order": {"agree": 2, "disagree": 0, "too_close_to_tell": 1}, "mean_difference": -0.00333, "mean_absolute_difference_as_percent_of_the_mean_size": 5.5, "mean_absolute_difference_in_changes_between_members_as_percent_of_their_mean_size": 4.4}}}, {"quantity": "the threshold at 0 K of dissociative ionisation, in eV", "methods_and_checks": ["A threshold is the least energy that an electron has to bring for the parts at rest, with no barrier or resonance calculated, and a negative one means that the step gives out energy. Single points in PySCF, in a triple-zeta basis with diffuse functions (quadruple zeta for CCSD(T)), on ωB97X-D3(BJ) structures, with a shared spin–orbit shift and, unless the value is vertical, zero-point energy. A member may never have been made. Each ion has the lowest form that any start reached. Other isomers weren't searched for, and may lie lower. The check that follows covers only the members that are marked as within it. On 16 measured thresholds of dissociative ionisation (of halomethanes, three hydrides and three carbonyls), ωB97M-V is off by a mean of 0.25 eV (2.1%), which passes the limit of 3% that was set beforehand, as do its trends."], "members": [{"member": "e⁻ + POCl → PO⁺ + Cl + 2 e⁻", "ωB97M-V": 12.12, "PBE0-D3(BJ)": 12.4, "r²SCAN-D4": 12.45, "B2GP-PLYP-D3(BJ)": 12.04, "CCSD(T)": 12.05}, {"member": "e⁻ + POCl2 → POCl⁺ + Cl + 2 e⁻", "ωB97M-V": 12.6, "PBE0-D3(BJ)": 12.76, "r²SCAN-D4": 12.74, "B2GP-PLYP-D3(BJ)": 12.56, "CCSD(T)": 12.57}, {"member": "e⁻ + POCl3 → POCl2⁺ + Cl + 2 e⁻", "ωB97M-V": 12.54, "PBE0-D3(BJ)": 12.6, "r²SCAN-D4": 12.54, "B2GP-PLYP-D3(BJ)": 12.45, "CCSD(T)": 12.51}], "agreement": {"margin": 0.05, "all methods": {"on_each_member's_sign": {"agree": 3, "disagree": 0}, "on_each_pair's_order": {"agree": 3, "disagree": 0}}, "PBE0-D3(BJ) against ωB97M-V": {"on_each_member's_sign": {"agree": 3, "disagree": 0}, "on_each_pair's_order": {"agree": 3, "disagree": 0}, "mean_difference": 0.167, "mean_absolute_difference_as_percent_of_the_mean_size": 1.3, "mean_absolute_difference_in_changes_between_members_as_percent_of_their_mean_size": 45.8}, "r²SCAN-D4 against ωB97M-V": {"on_each_member's_sign": {"agree": 3, "disagree": 0}, "on_each_pair's_order": {"agree": 3, "disagree": 0}, "mean_difference": 0.157, "mean_absolute_difference_as_percent_of_the_mean_size": 1.3, "mean_absolute_difference_in_changes_between_members_as_percent_of_their_mean_size": 68.7}, "B2GP-PLYP-D3(BJ) against ωB97M-V": {"on_each_member's_sign": {"agree": 3, "disagree": 0}, "on_each_pair's_order": {"agree": 3, "disagree": 0}, "mean_difference": -0.07, "mean_absolute_difference_as_percent_of_the_mean_size": 0.6, "mean_absolute_difference_in_changes_between_members_as_percent_of_their_mean_size": 10.4}, "CCSD(T) against ωB97M-V": {"on_each_member's_sign": {"agree": 3, "disagree": 0}, "on_each_pair's_order": {"agree": 3, "disagree": 0}, "mean_difference": -0.0433, "mean_absolute_difference_as_percent_of_the_mean_size": 0.3, "mean_absolute_difference_in_changes_between_members_as_percent_of_their_mean_size": 8.3}}}, {"quantity": "the threshold at 0 K of dissociative attachment, with the electron on what remains, in eV", "methods_and_checks": ["A threshold is the least energy that an electron has to bring for the parts at rest, with no barrier or resonance calculated, and a negative one means that the step gives out energy. Single points in PySCF, in a triple-zeta basis with diffuse functions (quadruple zeta for CCSD(T)), on ωB97X-D3(BJ) structures, with a shared spin–orbit shift and, unless the value is vertical, zero-point energy. A member may never have been made. Each ion has the lowest form that any start reached. Other isomers weren't searched for, and may lie lower. Thresholds of attachment aren't checked against measurements."], "members": [{"member": "e⁻ + POCl → PO⁻ + Cl", "ωB97M-V": 2.78, "PBE0-D3(BJ)": 2.55, "r²SCAN-D4": 2.53, "B2GP-PLYP-D3(BJ)": 2.6, "CCSD(T)": 2.63}, {"member": "e⁻ + POCl2 → POCl⁻ + Cl", "ωB97M-V": 0.28, "PBE0-D3(BJ)": 0.42, "r²SCAN-D4": 0.49, "B2GP-PLYP-D3(BJ)": 0.25, "CCSD(T)": 0.23}, {"member": "e⁻ + POCl3 → POCl2⁻ + Cl", "ωB97M-V": -0.01, "PBE0-D3(BJ)": 0.12, "r²SCAN-D4": 0.1, "B2GP-PLYP-D3(BJ)": -0.03, "CCSD(T)": 0.01}], "agreement": {"margin": 0.05, "all methods": {"on_each_member's_sign": {"agree": 2, "disagree": 0, "too_close_to_tell": 1}, "on_each_pair's_order": {"agree": 3, "disagree": 0}}, "PBE0-D3(BJ) against ωB97M-V": {"on_each_member's_sign": {"agree": 2, "disagree": 0, "too_close_to_tell": 1}, "on_each_pair's_order": {"agree": 3, "disagree": 0}, "mean_difference": 0.0133, "mean_absolute_difference_as_percent_of_the_mean_size": 16.3, "mean_absolute_difference_in_changes_between_members_as_percent_of_their_mean_size": 13.3}, "r²SCAN-D4 against ωB97M-V": {"on_each_member's_sign": {"agree": 2, "disagree": 0, "too_close_to_tell": 1}, "on_each_pair's_order": {"agree": 3, "disagree": 0}, "mean_difference": 0.0233, "mean_absolute_difference_as_percent_of_the_mean_size": 18.6, "mean_absolute_difference_in_changes_between_members_as_percent_of_their_mean_size": 16.5}, "B2GP-PLYP-D3(BJ) against ωB97M-V": {"on_each_member's_sign": {"agree": 2, "disagree": 0, "too_close_to_tell": 1}, "on_each_pair's_order": {"agree": 3, "disagree": 0}, "mean_difference": -0.0767, "mean_absolute_difference_as_percent_of_the_mean_size": 7.5, "mean_absolute_difference_in_changes_between_members_as_percent_of_their_mean_size": 5.7}, "CCSD(T) against ωB97M-V": {"on_each_member's_sign": {"agree": 2, "disagree": 0, "too_close_to_tell": 1}, "on_each_pair's_order": {"agree": 3, "disagree": 0}, "mean_difference": -0.06, "mean_absolute_difference_as_percent_of_the_mean_size": 7.2, "mean_absolute_difference_in_changes_between_members_as_percent_of_their_mean_size": 6.1}}}]}